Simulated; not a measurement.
{"formula": "Rh2CuAl8", "space_group": "C2/m", "property": "electric field gradients and quadrupole couplings", "method": {"name": "r²SCAN", "program": "dft", "known_error": "In our tests on 74 crystals, 83 quadrupole couplings of various elements lay typically 10% from the measured ones, and within 25% four times in five, though small ones can be far off."}, "notes": ["The gradients are for atoms at rest. Vzz is the tensor's principal value of largest size. A coupling is the size of eQVzz/h, for the isotope's tabulated quadrupole moment Q (Stone, IAEA, INDC(NDS)-0833, 2021). A site's number counts its element's sites in the structure's order."], "caution": "Some of these results are doubtful; see the notes after them.", "structure": {"cell": {"a": 6.938, "b": 13.537, "c": 4.704, "beta": 131.96}, "sites": [["Rh", "4g", 0, 0.3391, 0], ["Cu", "2a", 0, 0, 0], ["Al", "4h", 0, 0.1034, 0.5], ["Al", "4i", 0.4237, 0, 0.6753], ["Al", "8j", 0.2463, 0.3225, 0.7528]], "relaxed_in": "r²SCAN", "starting_structure": "a calculated one from the Alexandria database"}, "values": {"sites": {"Rh": {"Vzz_1e21_V_per_m2": 1.79, "asymmetry": 0.38}, "Cu": {"Vzz_1e21_V_per_m2": 1.23, "asymmetry": 0.78, "Vzz_axis": "at 50° to its shortest bond (to Al)", "isotope": "63Cu", "quadrupole_coupling_size_MHz": 6.56, "highest_NQR_line_MHz": 3.6}, "Al1": {"Vzz_1e21_V_per_m2": -1.76, "asymmetry": 0.6, "isotope": "27Al", "quadrupole_coupling_size_MHz": 6.22, "highest_NQR_line_MHz": 1.76}, "Al2": {"Vzz_1e21_V_per_m2": 3.73, "asymmetry": 0.65, "isotope": "27Al", "quadrupole_coupling_size_MHz": 13.2, "highest_NQR_line_MHz": 3.71}, "Al3": {"Vzz_1e21_V_per_m2": -2.02, "asymmetry": 0.91, "isotope": "27Al", "quadrupole_coupling_size_MHz": 7.16, "highest_NQR_line_MHz": 1.92}}}, "ground_state": {"method": "r²SCAN", "program": "dft", "energy_above_hull_meV_per_atom": 87, "magnetic_order": "none"}, "notes_on_the_results": {"notes": ["At Cu, a coarser mesh of k-points changes the gradient by 10%.", "By Löwdin's projections, Cu's d orbitals hold 9.68 electrons, and dxy + dx²−y² − (dxz + dyz)/2 − dz² is −0.03, with z along the axis of Vzz. These counts move charge from anions to cations, so they compare only between sites with like neighbours, and to about 0.03 electron. A positive imbalance makes Vzz more positive, but uneven p orbitals, which aren't counted, often outweigh it.", "At Rh, Al1, Al2 and Al3, a coarser mesh of k-points may change the gradient by up to a quarter, or by 0.04 × 10²¹ V/m² where it is small.", "Where the asymmetry is near 1, Vzz's sign and axis say little."]}, "run_times": {"this_property": ["r²SCAN single point with electric field gradients, 2 runs (11 atoms): 10 s (540 k-points) and 15 s (1,125 k-points) on 16 vCPUs (AMD EPYC).", "r²SCAN single point (11 atoms, 540 k-points): 11 s on 16 vCPUs (AMD EPYC).", "Together these used 9.6 vCPU-minutes."]}}